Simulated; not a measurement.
{"formula": "NiRh9Ir2", "space_group": "P4/mmm", "property": "electric field gradients and quadrupole couplings", "method": {"name": "r²SCAN", "program": "dft", "known_error": "In our tests on 74 crystals, none a known magnet or with a U, 83 quadrupole couplings lay typically 10% from the measured ones, but small ones can be far off, and in four salts with nearly degenerate d orbitals Fe's Mössbauer splittings were mostly 1.6 to 3 times too large."}, "notes": ["Spin–orbit coupling is left out, which can move the gradients at and beside Ir. In our tests it moved some heavy elements' by next to nothing, and Bi's in Bi₂Se₃ by over half.", "The gradients are those of the magnetic state, whose order, uneven filling of the orbitals or slight distortion can give a site a gradient or an asymmetry that the structure's symmetry forbids.", "The remaining notes are on the crystal's structure and ground state.", "r²SCAN can give a metal moments that are too large, or that the real one lacks, and can choose the wrong order."], "caution": "Some of these results are doubtful; see the notes after them.", "values": {"sites": null}, "structure": {"cell": {"a": 3.791, "c": 11.348}, "sites": [["Ni", "1a", 0, 0, 0], ["Rh", "1c", 0.5, 0.5, 0], ["Rh", "2e", 0, 0.5, 0.5], ["Rh", "2h", 0.5, 0.5, 0.3332], ["Rh", "4i", 0, 0.5, 0.1638], ["Ir", "2g", 0, 0, 0.3291]], "relaxed_in": "r²SCAN", "starting_structure": "a calculated one from the Alexandria database"}, "ground_state": {"method": "r²SCAN", "program": "dft", "energy_above_hull_meV_per_atom": 19, "magnetic_order": "antiferromagnetic", "kind_of_order_is_decided_in_this_method": false}, "notes_on_the_results": {"notes": ["The gradients are for atoms at rest. Vzz is the tensor's principal value of largest size, in 10²¹ V/m², and η its asymmetry. C_Q is the size of eQVzz/h, for ¹⁹¹Ir, which has spin 3/2 and Q = +816 mb (Stone, IAEA, INDC(NDS)-0833, 2021). A site's number counts its element's sites in the structure's order. None is given as a value, since a gradient at Ir didn't settle.", "The gradient at Ir didn't settle, since its Vzz of about −0.98 changes by 0.27 on a coarser mesh of k-points.", "Vzz at other sites: Ni −1.37, Rh1 −0.63, Rh2 +0.42, Rh3 +0.39, Rh4 −0.55. Vzz at Rh3 is unsure, since it changes much with the k-points.", "At another element's site that isn't called unsure, a coarser mesh of k-points may change the gradient by up to a quarter, or by 0.04 × 10²¹ V/m² where it is small.", "The remaining notes are on the crystal's structure and ground state.", "The magnetic order is undecided, since the lowest states are too close to rank with confidence."]}, "run_times": {"this_property": ["r²SCAN single point with electric field gradients, 2 runs (24 atoms, spin-polarised, 800 eV cutoff): 2.2 min (324 k-points) and 3.7 min (576 k-points) on 16 vCPUs (AMD EPYC)."]}}